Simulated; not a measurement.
{"formula": "Ca7Pt4Sn13", "space_group": "P4/m", "property": "relaxed structure and formation energy", "method": {"name": "r²SCAN", "program": "dft", "known_error": "On alloys and other crystals with few anions or none in our tests, it missed measured formation enthalpies by 0.05 eV per atom and volumes by 1.5% on average. Its competing phases and elements may have used any of our builds. Put on one zero, their energies agreed within 0.13 meV per atom in nine of ten, but about one magnetic run in fifty ended in another state."}, "notes": ["A learned potential took the relaxation's first steps, and DFT finished it. No distortion of lower symmetry was looked for, except any that an order of spins or orbitals brings, so the crystal may be unstable against one.", "The values with spin–orbit coupling rest on a further run, with no atom moved. All the others leave it out.", "The hull is built from a list of measured and predicted phases of these elements, in the same method. Most of those were relaxed by a learned potential and then loosely by DFT, which in a few left the potential's cell as it was.", "In our tests the cohesive energies of 22 transition metals missed by 0.4 eV per atom on average, and a compound carries its elements' errors in proportion.", "The states at the Fermi level are averaged over about 0.1 eV.", "A label such as Ca1 counts that element's sites, in the structure's order.", "The formation energy is relative to fcc Ca, fcc Pt and grey Sn.", "Our list of phases has no other structure of this formula, so none was compared.", "r²SCAN puts grey tin, the reference for Sn, about 0.1 eV per atom too far below white tin, the metal (against the real difference in Mehl et al., arXiv:2010.07168). So a metal's formation energy can be about 0.1 eV too high for each Sn atom, as our fit to measured intermetallics also finds, with a wide scatter. That changes its energy above the hull only where elemental Sn is a competing phase."], "values": {"formation_energy_eV_per_atom": -0.685, "energy_above_hull_meV_per_atom": 32, "cohesive_energy_eV_per_atom": 4.01, "band_gap_eV": 0.0, "states_at_fermi_level_per_eV_per_atom": 0.43, "unenhanced_sommerfeld_coefficient_mJ_per_K2_per_mol_of_atoms": 1.01, "density_g_per_cm3": 7.08, "volume_Å3_per_atom": 25.44, "magnetic_order": "none", "formation_energy_with_spin_orbit_eV_per_atom": -0.677, "band_gap_with_spin_orbit_eV": 0.0, "states_at_fermi_level_with_spin_orbit_per_eV_per_atom": 0.39, "dimensions_of_bonding": 3, "is_polar": false, "nearest_neighbours_Å": {"Pt–Sn": 2.65, "Sn–Sn": 2.82, "Ca–Sn": 3.21}, "neighbours": {"Ca1": "12 Sn (8 at 3.25 and 4 at 3.55 Å) and 4 Pt at 3.47 Å", "Ca2": "10 Sn (4 at 3.46, 4 at 3.59 and 2 at 3.71 Å) and 4 Pt at 3.71 Å", "Ca3": "9 Sn at 3.21 to 3.60 Å, 2 Pt at 3.40 Å and 2 Ca at 3.86 Å", "Pt": "5 Sn (3 at 2.65, 1 at 2.67 and 1 at 2.70 Å) and 5 Ca (2 at 3.40, 1 at 3.47 and 2 at 3.71 Å)", "Sn1": "4 Sn at 3.16 Å and 8 Ca at 3.60 Å", "Sn2": "2 Pt at 2.67 and 2.70 Å, 5 Sn (1 at 2.82, 2 at 3.39 and 2 at 3.51 Å) and 5 Ca (2 at 3.44, 1 at 3.55 and 2 at 3.59 Å) [distorted cuboctahedron]", "Sn3": "1 Pt at 2.65 Å, 2 Sn at 2.82 and 3.16 Å and 6 Ca (2 at 3.21, 2 at 3.35 and 2 at 3.46 Å)", "Sn4": "2 Pt at 2.65 Å (125° apart), 6 Sn (2 at 3.17, 2 at 3.39 and 2 at 3.51 Å) and 4 Ca (2 at 3.25, 1 at 3.40 and 1 at 3.71 Å)"}, "lowest_mixture_of_other_formulas": [{"formula": "CaSn2", "space_group": "R-3m", "share_of_atoms": 0.469, "formation_energy_eV_per_atom": -0.548, "structure_is_by_analogy": true}, {"formula": "Ca2Pt3Sn5", "space_group": "Pnma", "share_of_atoms": 0.312, "formation_energy_eV_per_atom": -0.773, "structure_is_from": "the Materials Project"}, {"formula": "CaPtSn", "space_group": "Pnma", "share_of_atoms": 0.219, "formation_energy_eV_per_atom": -1.0, "structure_is_from": "the Materials Project"}], "energy_above_that_mixture_meV_per_atom": 32}, "structure": {"cell": {"a": 11.405, "c": 4.693}, "sites": [["Ca", "1a", 0, 0, 0], ["Ca", "2f", 0, 0.5, 0.5], ["Ca", "4k", 0.3302, 0.3313, 0.5], ["Pt", "4j", 0.1211, 0.7208, 0], ["Sn", "1c", 0.5, 0.5, 0], ["Sn", "4j", 0.1131, 0.2899, 0], ["Sn", "4j", 0.2231, 0.5115, 0], ["Sn", "4k", 0.0724, 0.817, 0.5]], "relaxed_in": "r²SCAN", "before_relaxation": {"source": "a guess, made by putting other elements into another crystal's structure, and relaxing or resizing it with learned potentials", "space_group": "P4/m", "cell": {"a": 11.425, "c": 4.7}, "sites": [["Ca", "1a", 0, 0, 0], ["Ca", "2f", 0, 0.5, 0.5], ["Ca", "4k", 0.3277, 0.3281, 0.5], ["Pt", "4j", 0.1225, 0.7223, 0], ["Sn", "1c", 0.5, 0.5, 0], ["Sn", "4j", 0.1127, 0.2914, 0], ["Sn", "4j", 0.2242, 0.5127, 0], ["Sn", "4k", 0.0641, 0.8134, 0.5]]}}, "notes_on_the_results": {"notes": ["No moments survive from a start with parallel spins."]}, "run_times": {"relaxation_and_ground_state": ["The learned potential PET-MAD, first guess at the structure, which DFT may not use (24 atoms): 10 s on 4 vCPUs (AMD EPYC).", "r²SCAN single point (24 atoms, 16 k-points, spin-polarised): 23 s on 4 vCPUs (AMD EPYC).", "r²SCAN single point, 3 runs (24 atoms): from 21 s (72 k-points, spin-polarised, light settings) to 35 s (144 k-points) on 16 vCPUs (Intel Xeon), summing to 77 s.", "r²SCAN relaxation (24 atoms, 72 k-points, 6 steps): 29 s on 16 vCPUs (Intel Xeon).", "r²SCAN single point with band energies (24 atoms, 80 k-points, bands at 69 k-points): 41 s on 16 vCPUs (Intel Xeon).", "r²SCAN single point with density of states (24 atoms, 32 k-points, 256-point k-mesh for the density of states): 22 s on 16 vCPUs (Intel Xeon).", "r²SCAN+SOC single point with density of states (24 atoms, 32 k-points, 256-point k-mesh for the density of states): 78 s on 16 vCPUs (Intel Xeon).", "Together these used 68 vCPU-minutes."]}}